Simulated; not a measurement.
{"material": "AuGa on AlGaN₂(000-1)", "family": "contacts to nitride semiconductors", "design": {"semiconductor": "AlGaN2", "face": "(000-1)", "contact": "AuGa"}, "name": "AuGa on AlGaN₂(000-1)", "semiconductor": "AlGaN2", "semiconductor_face": "(000-1)", "contact": "AuGa", "contact_structure": "relaxed from COD 9008926", "contact_space_group": "Pnma", "spin": "none, so any magnetic order is left out", "terminating_element": null, "segregated_element": null, "method": "Periodic cells of alternating semiconductor and contact, each with two interfaces and its own orientation of the contact, which takes the strain. The learned potential PET-MAD chose each cell's endings and arrangement. Our DFT code then relaxed all but the semiconductor's middle in r²SCAN (PAW, 480 eV). A barrier joins r²SCAN's Fermi level to the bulk's HSE06 band edges through the electrostatic potential in that middle, with spin–orbit coupling in the valence edge. It is the named face's, and the interface energy is the mean of that face's and the opposite one's. The interface energy is against the bulk semiconductor and the strained contact, whose strain energy is the learned potential's, at the chemical potentials given, which are in the middle of any range that is left free, and against the pure element for any added atoms. That with no reservoir has each cell at the potentials that favour it least, of those that the two crystals allow with the difference between the two mixed elements held as given. A relaxation has settled once its forces are under 0.12 eV/Å and the next step promises under 0.03 eV, or once they are under 0.35 eV/Å and two steps have gained under 0.03 eV.", "check_against_measurements": {"summary": "This method failed its comparison with measurements on such contacts. Against published electron barriers of 13 contacts on GaN and AlN, it was 1.16 eV off (root mean square), though studies of n-type and p-type layers differ by more than that among themselves. Within one study, the difference between two contacts was 1.00 eV off, which is worse than the 0.42 eV of predicting none. AlGaN₂, BN, most compounds and interface energies are unchecked. That comparison came before the search was made to favour stoichiometric faces, and a rerun of most of its cases was still worse than predicting none. The calculated gaps of GaN and AlN are 3.15 and 5.61 eV, against a measured 3.43 (Liu et al., MRS Proceedings) and 6.02 (Physical Review B 82, 075208, 2010). So these values are this method's, and aren't known to be a real contact's.", "properties": {}}, "notes": ["across this face the ordered alloy is a stack of pure planes, and each face is tried with only three of its four endings, so which parent compound's layer the contact meets, and a surplus of up to a plane, needn't be a preference", "on this polar face the barrier is rough, as the potential's slope in the semiconductor's middle is followed in a straight line to the face", "every interface is clean and at 0 K; the search lets the outer 3 to 4 Å of each crystal mix, which for a reactive metal can take up most or all of the contact, as that may be only 11 Å thick", "the search is short and can miss the lowest arrangement, and the barriers have no image lowering or band bending", "the k-mesh is shifted to leave out the zone's centre, so states at a band's very edge aren't sampled; a negative barrier means that the Fermi level lies in the band, and its size is rough", "VASP supplied the band edges' small steps from the k-mesh to the true extrema, and the spin–orbit shift", "the two mixed elements' chemical potentials differ as the energies of formation of AlN and GaN do, or as nearly as the contact allows", "in choosing the cells, any more or less N than a stoichiometric face has was priced at whichever end of the semiconductor's range of chemical potentials favours it least", "AlGaN₂ is an ordered crystal, which stands for the alloy with equal parts", "the search could add or remove outer atoms, so the element that meets the contact needn't be the one that usually ends this face"], "electron_barrier_eV": 1.95, "hole_barrier_eV": 2.24, "hse06_band_gap_eV": 4.18, "interface_energy_J_per_m2": 1.64, "interface_energy_with_no_reservoir_J_per_m2": 1.66, "values_are": "means over the cells", "cells_without_a_result": 0, "barrier_standard_error_eV": 0.19, "barrier_standard_error_is": "from the 0.27 eV by which such a contact's cells usually scatter", "chemical_potentials_against_the_elements_eV": {"Al": -2.18, "Ga": -0.22, "N": -1.07, "Au": -0.22}, "cells": [{"contact_face": "(100)", "contact_strains_percent": [0.7, -0.9], "area_angstrom2": 68.5, "formula": "Al39Au24Ga58N72", "electron_barrier_eV": 1.91, "hole_barrier_eV": 2.27, "interface_energy_J_per_m2": 1.57, "rough_electron_barrier_at_the_opposite_face_eV": 1.57, "k_mesh": [4, 4, 1], "largest_force_eV_per_angstrom": 0.122, "relaxation_settled": true, "thickest_mixed_layer_angstrom": 0.0, "contact_atoms": 50, "contact_atoms_over_3.6_angstrom_from_the_semiconductors": 33, "structure_from_the_learned_potential": {"lattice_angstrom": [[6.291, 0.0, 0.0], [0.0, 10.896, 0.0], [-1.95, 0.361, 36.098]], "species": ["Ga", "Ga", "Ga", "Ga", "Ga", "Ga", "Au", "Au", "Au", "Au", "Au", "Au", "Ga", "Ga", "Al", "Al", "Al", "Al", "Al", "N", "N", "N", "N", "N", "N", "N", "N", "Al", "Al", "Ga", "Ga", "Ga", "Ga", "Ga", "Ga", "N", "Ga", "N", "N", "N", "N", "N", "N", "N", "Ga", "Al", "Al", "Al", "Al", "Al", "Al", "Al", "Al", "N", "N", "N", "N", "N", "N", "N", "N", "Ga", "Ga", "Ga", "Ga", "Ga", "Ga", "Ga", "Ga", "N", "N", "N", "N", "N", "N", "N", "N", "Al", "Al", "Al", "Al", "Al", "Al", "Al", "Al", "N", "N", "N", "N", "N", "N", "N", "N", "Ga", "Ga", "Ga", "Ga", "Ga", "Ga", "Ga", "Ga", "N", "N", "N", "N", "N", "N", "N", "N", "Al", "Al", "Al", "Al", "Al", "Al", "Al", "Al", "N", "N", "N", "N", "N", "N", "N", "N", "Ga", "Ga", "Ga", "Ga", "Ga", "Ga", "Ga", "Ga", "N", "N", "N", "N", "N", "N", "N", "N", "Al", "Al", "Al", "Al", "Al", "Al", "Al", "Al", "N", "N", "N", "N", "N", "N", "N", "N", "Ga", "Ga", "Ga", "Ga", "Ga", "Ga", "Au", "Au", "Au", "Au", "Au", "Au", "Ga", "Ga", "Ga", "Ga", "Ga", "Ga", "Au", "Au", "Au", "Au", "Au", "Au", "Ga", "Ga", "Ga", "Ga", "Ga", "Ga", "Au", "Au", "Au", "Au", "Au", "Au"], "cartesian_positions_angstrom": [[1.795, 0.532, -15.043], [1.841, 4.277, -14.977], [1.783, 7.873, -14.838], [4.914, 2.213, -14.119], [5.112, 6.433, -13.917], [5.138, 9.64, -13.502], [1.268, 2.263, -13.055], [3.509, 4.39, -12.965], [3.454, 0.524, -13.028], [1.173, 6.137, -12.788], [3.419, 7.886, -12.79], [1.213, 9.782, -12.75], [5.993, 4.114, -12.636], [0.055, 10.828, -10.625], [1.563, 2.697, -10.507], [3.148, 5.437, -10.532], [1.612, 8.188, -10.536], [3.135, 10.897, -10.513], [4.647, 8.141, -10.477], [6.294, 3.656, -9.919], [4.73, 0.925, -10.001], [6.26, 8.975, -9.933], [3.109, 3.626, -9.901], [1.603, 0.921, -9.892], [4.72, 6.33, -9.925], [1.633, 6.388, -9.855], [3.14, 9.114, -9.865], [4.694, 2.761, -10.387], [0.058, 5.517, -10.367], [1.571, 0.898, -7.925], [6.282, 9.061, -7.943], [3.127, 3.631, -7.903], [3.142, 9.093, -7.897], [4.735, 0.893, -7.952], [4.712, 6.355, -7.91], [4.716, 2.715, -7.312], [1.6, 6.377, -7.88], [0.008, 5.457, -7.291], [0.0, 10.88, -7.303], [1.565, 2.715, -7.278], [3.158, 0.016, -7.288], [4.712, 8.166, -7.28], [1.568, 8.188, -7.267], [3.156, 5.439, -7.267], [6.297, 3.635, -7.884], [6.294, 5.451, -5.369], [1.571, 8.18, -5.363], [-0.0, -0.005, -5.382], [1.572, 2.717, -5.366], [3.151, 5.446, -5.36], [4.72, 8.173, -5.37], [3.151, 10.9, -5.376], [4.719, 2.718, -5.38], [4.721, 6.356, -4.816], [-0.003, 9.081, -4.816], [4.722, 0.908, -4.822], [-0.002, 3.63, -4.827], [1.576, 6.356, -4.819], [3.147, 9.083, -4.819], [1.572, 0.902, -4.822], [3.146, 3.626, -4.822], [4.718, 6.356, -2.846], [0.0, 9.08, -2.846], [4.718, 0.908, -2.846], [0.0, 3.632, -2.846], [1.573, 6.356, -2.846], [3.145, 9.08, -2.846], [1.573, 0.908, -2.846], [3.145, 3.632, -2.846], [6.291, 5.448, -2.178], [1.573, 8.172, -2.178], [0.0, 0.0, -2.178], [1.573, 2.724, -2.178], [3.145, 5.448, -2.178], [4.718, 8.172, -2.178], [3.145, 10.896, -2.178], [4.718, 2.724, -2.178], [6.291, 5.448, -0.286], [1.573, 8.172, -0.286], [0.0, 0.0, -0.286], [1.573, 2.724, -0.286], [3.145, 5.448, -0.286], [4.718, 8.172, -0.286], [3.145, 10.896, -0.286], [4.718, 2.724, -0.286], [4.718, 6.356, 0.286], [0.0, 9.08, 0.286], [4.718, 0.908, 0.286], [0.0, 3.632, 0.286], [1.573, 6.356, 0.286], [3.145, 9.08, 0.286], [1.573, 0.908, 0.286], [3.145, 3.632, 0.286], [4.718, 6.356, 2.252], [0.0, 9.08, 2.252], [4.718, 0.908, 2.252], [0.0, 3.632, 2.252], [1.573, 6.356, 2.252], [3.145, 9.08, 2.252], [1.573, 0.908, 2.252], [3.145, 3.632, 2.252], [6.291, 5.448, 2.919], [1.573, 8.172, 2.919], [0.0, 0.0, 2.919], [1.573, 2.724, 2.919], [3.145, 5.448, 2.919], [4.718, 8.172, 2.919], [3.145, 10.896, 2.919], [4.718, 2.724, 2.919], [6.29, 5.454, 4.812], [1.574, 8.168, 4.813], [0.001, -0.003, 4.804], [1.575, 2.726, 4.809], [3.148, 5.453, 4.811], [4.719, 8.168, 4.809], [3.145, 10.893, 4.808], [4.719, 2.73, 4.8], [4.718, 6.358, 5.414], [-0.002, 9.074, 5.397], [4.719, 0.912, 5.37], [-0.003, 3.638, 5.381], [1.574, 6.353, 5.408], [3.148, 9.072, 5.394], [1.57, 0.905, 5.378], [3.15, 3.639, 5.388], [4.721, 0.915, 7.312], [6.285, 3.649, 7.328], [3.156, 3.652, 7.34], [6.28, 9.068, 7.354], [3.157, 9.063, 7.35], [1.563, 0.903, 7.33], [1.576, 6.348, 7.37], [4.716, 6.363, 7.384], [1.572, 2.739, 7.954], [3.155, 10.894, 7.962], [6.27, 10.889, 8.002], [4.724, 2.725, 8.02], [1.572, 8.171, 8.037], [-0.001, 5.447, 8.053], [3.146, 5.45, 8.076], [4.72, 8.172, 8.086], [1.572, 2.718, 9.81], [3.14, 0.02, 9.818], [6.28, 0.011, 9.883], [4.729, 2.724, 9.898], [1.576, 8.181, 9.909], [6.263, 5.449, 9.942], [3.171, 5.451, 9.984], [4.727, 8.154, 10.002], [1.57, 0.914, 10.294], [3.139, 3.601, 10.474], [3.142, 9.116, 10.481], [4.698, 0.909, 10.503], [0.022, 3.618, 10.493], [4.722, 6.348, 10.56], [1.566, 6.363, 10.524], [0.02, 9.095, 10.544], [2.895, 3.212, 12.352], [2.904, 9.53, 12.349], [0.287, 3.332, 12.415], [1.348, 6.376, 12.424], [4.347, 0.92, 12.447], [0.29, 9.407, 12.465], [1.467, 0.922, 12.547], [5.129, 6.23, 12.848], [4.749, 2.924, 14.06], [2.382, 4.876, 14.142], [4.721, 9.819, 14.067], [2.257, 7.948, 14.157], [0.228, 0.928, 14.736], [5.934, 7.759, 14.905], [6.018, 4.945, 14.964], [3.118, 6.434, 16.072], [2.974, 10.015, 15.916], [2.997, 2.821, 15.918], [5.443, 6.431, 17.124], [5.497, 10.094, 16.833], [5.489, 2.75, 16.871], [1.465, 8.226, 17.008], [1.56, 0.982, 16.933], [1.48, 4.614, 17.002], [3.955, 8.37, 18.15], [4.025, 0.934, 18.078], [3.946, 4.525, 18.14], [0.89, 6.414, 19.05], [0.664, 9.994, 18.95], [0.826, 2.787, 18.927], [4.646, 6.456, 20.033], [4.533, 9.986, 20.257], [4.69, 2.767, 20.036], [2.238, 8.304, 20.159], [2.271, 0.865, 19.977], [2.346, 4.563, 20.193]]}, "structure_relaxed_in_r2scan": {"lattice_angstrom": [[6.291, 0.0, 0.0], [0.0, 10.896, 0.0], [-1.829, 0.221, 36.125]], "species": ["Ga", "Ga", "Ga", "Ga", "Ga", "Ga", "Au", "Au", "Au", "Au", "Au", "Au", "Ga", "Ga", "Al", "Al", "Al", "Al", "Al", "N", "N", "N", "N", "N", "N", "N", "N", "Al", "Al", "Ga", "Ga", "Ga", "Ga", "Ga", "Ga", "N", "Ga", "N", "N", "N", "N", "N", "N", "N", "Ga", "Al", "Al", "Al", "Al", "Al", "Al", "Al", "Al", "N", "N", "N", "N", "N", "N", "N", "N", "Ga", "Ga", "Ga", "Ga", "Ga", "Ga", "Ga", "Ga", "N", "N", "N", "N", "N", "N", "N", "N", "Al", "Al", "Al", "Al", "Al", "Al", "Al", "Al", "N", "N", "N", "N", "N", "N", "N", "N", "Ga", "Ga", "Ga", "Ga", "Ga", "Ga", "Ga", "Ga", "N", "N", "N", "N", "N", "N", "N", "N", "Al", "Al", "Al", "Al", "Al", "Al", "Al", "Al", "N", "N", "N", "N", "N", "N", "N", "N", "Ga", "Ga", "Ga", "Ga", "Ga", "Ga", "Ga", "Ga", "N", "N", "N", "N", "N", "N", "N", "N", "Al", "Al", "Al", "Al", "Al", "Al", "Al", "Al", "N", "N", "N", "N", "N", "N", "N", "N", "Ga", "Ga", "Ga", "Ga", "Ga", "Ga", "Au", "Au", "Au", "Au", "Au", "Au", "Ga", "Ga", "Ga", "Ga", "Ga", "Ga", "Au", "Au", "Au", "Au", "Au", "Au", "Ga", "Ga", "Ga", "Ga", "Ga", "Ga", "Au", "Au", "Au", "Au", "Au", "Au"], "cartesian_positions_angstrom": [[1.663, 0.665, -15.015], [1.664, 4.406, -15.01], [1.716, 8.025, -14.895], [4.832, 2.334, -14.079], [4.938, 6.445, -14.094], [5.002, 9.726, -13.376], [1.198, 2.477, -13.046], [3.335, 4.575, -13.022], [3.317, 0.648, -13.011], [0.96, 6.32, -12.901], [3.333, 7.894, -12.777], [1.122, 9.798, -12.762], [5.793, 4.27, -12.66], [0.075, 10.801, -10.65], [1.576, 2.699, -10.527], [3.187, 5.422, -10.562], [1.597, 8.177, -10.558], [3.146, 10.911, -10.538], [4.634, 8.13, -10.507], [6.321, 3.656, -9.886], [4.752, 0.921, -9.982], [6.249, 8.951, -9.905], [3.14, 3.609, -9.904], [1.611, 0.922, -9.891], [4.732, 6.329, -9.904], [1.655, 6.364, -9.88], [3.132, 9.121, -9.877], [4.736, 2.754, -10.402], [0.064, 5.513, -10.409], [1.579, 0.894, -7.948], [6.282, 9.043, -7.958], [3.14, 3.618, -7.932], [3.142, 9.089, -7.93], [4.746, 0.886, -7.978], [4.721, 6.349, -7.934], [4.729, 2.708, -7.296], [1.61, 6.364, -7.922], [0.019, 5.455, -7.277], [0.009, 10.869, -7.294], [1.577, 2.71, -7.264], [3.167, 0.011, -7.279], [4.706, 8.158, -7.266], [1.576, 8.173, -7.264], [3.163, 5.428, -7.264], [6.31, 3.634, -7.908], [6.298, 5.449, -5.379], [1.575, 8.173, -5.376], [0.004, -0.01, -5.393], [1.577, 2.716, -5.374], [3.154, 5.441, -5.373], [4.718, 8.168, -5.378], [3.155, 10.897, -5.385], [4.724, 2.714, -5.389], [4.724, 6.352, -4.804], [0.0, 9.076, -4.805], [4.727, 0.905, -4.809], [0.003, 3.63, -4.812], [1.581, 6.354, -4.805], [3.148, 9.082, -4.805], [1.576, 0.901, -4.809], [3.152, 3.624, -4.807], [4.718, 6.356, -2.846], [0.0, 9.08, -2.846], [4.718, 0.908, -2.846], [0.0, 3.632, -2.846], [1.573, 6.356, -2.846], [3.145, 9.08, -2.846], [1.573, 0.908, -2.846], [3.145, 3.632, -2.846], [6.291, 5.448, -2.178], [1.573, 8.172, -2.178], [0.0, 0.0, -2.178], [1.573, 2.724, -2.178], [3.145, 5.448, -2.178], [4.718, 8.172, -2.178], [3.145, 10.896, -2.178], [4.718, 2.724, -2.178], [6.291, 5.448, -0.286], [1.573, 8.172, -0.286], [0.0, 0.0, -0.286], [1.573, 2.724, -0.286], [3.145, 5.448, -0.286], [4.718, 8.172, -0.286], [3.145, 10.896, -0.286], [4.718, 2.724, -0.286], [4.718, 6.356, 0.286], [0.0, 9.08, 0.286], [4.718, 0.908, 0.286], [0.0, 3.632, 0.286], [1.573, 6.356, 0.286], [3.145, 9.08, 0.286], [1.573, 0.908, 0.286], [3.145, 3.632, 0.286], [4.718, 6.356, 2.252], [0.0, 9.08, 2.252], [4.718, 0.908, 2.252], [0.0, 3.632, 2.252], [1.573, 6.356, 2.252], [3.145, 9.08, 2.252], [1.573, 0.908, 2.252], [3.145, 3.632, 2.252], [6.291, 5.448, 2.919], [1.573, 8.172, 2.919], [0.0, 0.0, 2.919], [1.573, 2.724, 2.919], [3.145, 5.448, 2.919], [4.718, 8.172, 2.919], [3.145, 10.896, 2.919], [4.718, 2.724, 2.919], [6.291, 5.455, 4.818], [1.574, 8.169, 4.819], [0.001, -0.001, 4.811], [1.574, 2.727, 4.818], [3.15, 5.454, 4.819], [4.72, 8.169, 4.816], [3.144, 10.895, 4.815], [4.719, 2.731, 4.806], [4.72, 6.36, 5.409], [-0.0, 9.076, 5.39], [4.72, 0.916, 5.364], [-0.003, 3.641, 5.378], [1.576, 6.356, 5.402], [3.149, 9.074, 5.387], [1.569, 0.908, 5.375], [3.152, 3.641, 5.382], [4.721, 0.918, 7.315], [6.287, 3.651, 7.336], [3.158, 3.65, 7.346], [6.282, 9.07, 7.357], [3.16, 9.065, 7.352], [1.561, 0.905, 7.342], [1.581, 6.35, 7.374], [4.723, 6.364, 7.39], [1.574, 2.742, 7.944], [3.156, 10.895, 7.943], [6.267, 10.889, 7.983], [4.727, 2.727, 8.007], [1.575, 8.173, 8.022], [0.007, 5.45, 8.044], [3.153, 5.451, 8.057], [4.723, 8.174, 8.069], [1.572, 2.716, 9.819], [3.131, 0.024, 9.815], [6.28, 0.014, 9.882], [4.73, 2.73, 9.904], [1.579, 8.189, 9.91], [6.276, 5.451, 9.954], [3.184, 5.449, 9.977], [4.73, 8.164, 10.004], [1.565, 0.914, 10.254], [3.141, 3.605, 10.455], [3.144, 9.125, 10.462], [4.692, 0.913, 10.478], [0.023, 3.621, 10.479], [4.733, 6.357, 10.533], [1.587, 6.368, 10.51], [0.023, 9.101, 10.522], [2.889, 3.222, 12.356], [2.906, 9.515, 12.348], [0.305, 3.337, 12.424], [1.487, 6.37, 12.432], [4.344, 0.938, 12.425], [0.306, 9.416, 12.463], [1.448, 0.923, 12.536], [5.239, 6.252, 12.792], [4.77, 2.885, 14.046], [2.393, 4.824, 14.168], [4.731, 9.87, 14.033], [2.215, 8.018, 14.178], [0.225, 0.889, 14.75], [5.938, 7.791, 14.879], [6.014, 4.946, 14.932], [3.064, 6.454, 16.044], [2.983, 10.062, 15.888], [2.995, 2.793, 15.918], [5.366, 6.456, 17.048], [5.438, 10.118, 16.863], [5.412, 2.74, 16.905], [1.435, 8.254, 16.973], [1.533, 0.981, 16.923], [1.434, 4.619, 16.951], [3.93, 8.43, 18.17], [3.973, 0.899, 18.166], [3.882, 4.54, 18.14], [0.864, 6.397, 18.951], [0.661, 10.002, 18.948], [0.824, 2.778, 18.875], [4.703, 6.477, 19.958], [4.476, 9.975, 20.386], [4.678, 2.739, 20.032], [2.228, 8.251, 20.128], [2.234, 0.913, 20.029], [2.312, 4.528, 20.214]]}}, {"contact_face": "(001)", "contact_strains_percent": [1.6, 0.7], "area_angstrom2": 68.5, "formula": "Al39Au23Ga56N72", "electron_barrier_eV": 1.98, "hole_barrier_eV": 2.21, "interface_energy_J_per_m2": 1.72, "rough_electron_barrier_at_the_opposite_face_eV": 1.36, "k_mesh": [4, 4, 1], "largest_force_eV_per_angstrom": 0.07, "relaxation_settled": true, "thickest_mixed_layer_angstrom": 0.5, "contact_atoms": 46, "contact_atoms_over_3.6_angstrom_from_the_semiconductors": 25, "structure_from_the_learned_potential": {"lattice_angstrom": [[6.291, 0.0, 0.0], [0.0, 10.896, 0.0], [1.624, 3.223, 35.569]], "species": ["Ga", "Ga", "Ga", "Ga", "Ga", "Ga", "Au", "Au", "Ga", "Au", "Au", "Au", "Ga", "Ga", "Al", "Al", "Al", "Al", "Al", "N", "N", "N", "N", "N", "N", "N", "N", "Al", "Al", "Ga", "Ga", "Ga", "Ga", "Ga", "Ga", "N", "Ga", "N", "N", "N", "N", "N", "N", "N", "Ga", "Al", "Al", "Al", "Al", "Al", "Al", "Al", "Al", "N", "N", "N", "N", "N", "N", "N", "N", "Ga", "Ga", "Ga", "Ga", "Ga", "Ga", "Ga", "Ga", "N", "N", "N", "N", "N", "N", "N", "N", "Al", "Al", "Al", "Al", "Al", "Al", "Al", "Al", "N", "N", "N", "N", "N", "N", "N", "N", "Ga", "Ga", "Ga", "Ga", "Ga", "Ga", "Ga", "Ga", "N", "N", "N", "N", "N", "N", "N", "N", "Al", "Al", "Al", "Al", "Al", "Al", "Al", "Al", "N", "N", "N", "N", "N", "N", "N", "N", "Ga", "Ga", "Ga", "Ga", "Ga", "Ga", "Ga", "Ga", "N", "N", "N", "N", "N", "N", "N", "N", "Al", "Al", "Al", "Al", "Al", "Al", "Al", "Al", "N", "N", "N", "N", "N", "N", "N", "N", "Ga", "Ga", "Ga", "Ga", "Ga", "Ga", "Au", "Au", "Au", "Au", "Au", "Au", "Ga", "Ga", "Au", "Au", "Au", "Au", "Au", "Au", "Ga", "Ga", "Ga", "Ga", "Ga", "Ga", "Ga", "Au", "Au", "Au", "Au", "Au", "Au"], "cartesian_positions_angstrom": [[2.664, 4.028, -15.014], [2.724, 8.277, -15.423], [2.61, 0.244, -15.03], [6.233, 6.229, -13.478], [6.742, 2.02, -14.278], [4.698, 10.67, -13.061], [4.56, 8.14, -13.198], [1.623, 8.092, -13.045], [4.792, 3.618, -13.15], [1.102, 4.056, -12.776], [0.897, 10.778, -12.967], [3.095, 1.739, -12.608], [3.243, 5.829, -13.023], [4.715, 8.176, -10.654], [3.148, 0.066, -10.477], [1.564, 8.187, -10.487], [1.597, 2.735, -10.465], [0.029, 10.887, -10.471], [4.656, 2.702, -10.436], [1.576, 6.364, -9.914], [3.114, 9.133, -9.963], [6.264, 3.583, -9.904], [6.304, 9.088, -9.918], [4.751, 0.896, -9.889], [1.566, 0.926, -9.88], [4.759, 6.299, -9.974], [3.136, 3.641, -9.833], [0.055, 5.384, -10.49], [3.142, 5.429, -10.414], [3.148, 9.084, -7.959], [6.283, 9.074, -7.94], [1.572, 0.909, -7.892], [4.73, 0.899, -7.897], [-0.008, 3.62, -7.901], [3.143, 3.634, -7.866], [0.001, 5.445, -7.294], [4.733, 6.359, -7.956], [3.156, 5.464, -7.292], [1.575, 8.181, -7.3], [3.149, 10.891, -7.288], [0.005, 10.883, -7.276], [4.717, 2.715, -7.266], [4.711, 8.167, -7.309], [1.566, 2.725, -7.264], [1.572, 6.363, -7.91], [6.291, 5.45, -5.376], [1.575, 8.175, -5.384], [0.002, -0.008, -5.368], [1.571, 2.724, -5.358], [3.151, 5.456, -5.375], [4.717, 8.17, -5.387], [3.149, 10.89, -5.374], [4.72, 2.721, -5.36], [4.721, 6.358, -4.823], [-0.001, 9.073, -4.823], [4.719, 0.904, -4.816], [-0.001, 3.634, -4.815], [1.574, 6.358, -4.826], [3.147, 9.077, -4.823], [1.574, 0.904, -4.818], [3.146, 3.636, -4.82], [4.718, 6.356, -2.846], [0.0, 9.08, -2.846], [4.718, 0.908, -2.846], [0.0, 3.632, -2.846], [1.573, 6.356, -2.846], [3.145, 9.08, -2.846], [1.573, 0.908, -2.846], [3.145, 3.632, -2.846], [6.291, 5.448, -2.178], [1.573, 8.172, -2.178], [0.0, 0.0, -2.178], [1.573, 2.724, -2.178], [3.145, 5.448, -2.178], [4.718, 8.172, -2.178], [3.145, 10.896, -2.178], [4.718, 2.724, -2.178], [6.291, 5.448, -0.286], [1.573, 8.172, -0.286], [0.0, 0.0, -0.286], [1.573, 2.724, -0.286], [3.145, 5.448, -0.286], [4.718, 8.172, -0.286], [3.145, 10.896, -0.286], [4.718, 2.724, -0.286], [4.718, 6.356, 0.286], [0.0, 9.08, 0.286], [4.718, 0.908, 0.286], [0.0, 3.632, 0.286], [1.573, 6.356, 0.286], [3.145, 9.08, 0.286], [1.573, 0.908, 0.286], [3.145, 3.632, 0.286], [4.718, 6.356, 2.252], [0.0, 9.08, 2.252], [4.718, 0.908, 2.252], [0.0, 3.632, 2.252], [1.573, 6.356, 2.252], [3.145, 9.08, 2.252], [1.573, 0.908, 2.252], [3.145, 3.632, 2.252], [6.291, 5.448, 2.919], [1.573, 8.172, 2.919], [0.0, 0.0, 2.919], [1.573, 2.724, 2.919], [3.145, 5.448, 2.919], [4.718, 8.172, 2.919], [3.145, 10.896, 2.919], [4.718, 2.724, 2.919], [6.29, 5.445, 4.808], [1.575, 8.172, 4.81], [0.003, 0.003, 4.807], [1.573, 2.724, 4.812], [3.144, 5.446, 4.81], [4.72, 8.176, 4.805], [3.149, 10.899, 4.811], [4.719, 2.723, 4.81], [4.717, 6.357, 5.376], [0.001, 9.086, 5.381], [4.723, 0.91, 5.401], [-0.002, 3.627, 5.402], [1.569, 6.352, 5.384], [3.148, 9.084, 5.382], [1.573, 0.909, 5.398], [3.146, 3.625, 5.4], [4.713, 6.363, 7.324], [0.005, 9.088, 7.332], [4.73, 0.912, 7.359], [1.576, 0.911, 7.354], [3.153, 9.088, 7.337], [3.147, 3.62, 7.359], [1.56, 6.351, 7.34], [6.281, 3.628, 7.363], [1.575, 8.177, 7.973], [6.267, 5.446, 8.014], [4.728, 8.178, 7.998], [3.147, 5.445, 7.987], [3.154, 0.013, 8.021], [0.008, 0.001, 8.051], [1.565, 2.722, 8.048], [4.716, 2.715, 8.075], [1.604, 8.167, 9.851], [6.257, 5.478, 9.899], [4.719, 8.195, 9.883], [3.13, 5.474, 9.858], [3.161, 10.877, 9.901], [1.568, 2.72, 9.93], [0.035, 10.87, 9.938], [4.715, 2.72, 9.972], [1.552, 6.356, 10.366], [3.152, 9.08, 10.408], [0.027, 9.05, 10.491], [4.678, 6.392, 10.49], [-0.011, 3.65, 10.522], [1.602, 0.904, 10.538], [3.138, 3.658, 10.496], [4.742, 0.875, 10.554], [0.217, 3.895, 12.443], [0.297, 8.638, 12.405], [2.875, 3.977, 12.4], [1.782, 0.616, 12.496], [4.376, 6.73, 12.441], [4.74, 0.65, 12.484], [2.86, 9.063, 12.671], [1.483, 6.264, 12.596], [0.142, 1.863, 13.976], [4.705, 4.752, 13.949], [3.376, 2.118, 14.024], [5.198, 9.661, 14.179], [1.342, 5.964, 15.04], [2.312, 9.197, 15.111], [0.154, 8.002, 16.321], [0.413, -0.099, 16.256], [-0.017, 3.884, 16.069], [2.979, 7.285, 16.734], [3.73, 0.229, 16.208], [3.078, 4.354, 16.24], [1.847, 2.028, 16.072], [4.57, 9.205, 17.692], [5.348, 1.924, 17.429], [5.174, 5.934, 17.098], [1.145, 7.44, 18.763], [1.292, 0.175, 18.666], [1.16, 4.074, 18.342], [2.82, 9.258, 19.736], [3.018, 2.208, 18.559], [3.352, 5.416, 18.966], [-0.313, 9.404, 19.992], [0.264, 2.208, 19.953], [-0.185, 5.484, 20.01]]}, "structure_relaxed_in_r2scan": {"lattice_angstrom": [[6.291, 0.0, 0.0], [0.0, 10.896, 0.0], [1.581, 3.357, 35.582]], "species": ["Ga", "Ga", "Ga", "Ga", "Ga", "Ga", "Au", "Au", "Ga", "Au", "Au", "Au", "Ga", "Ga", "Al", "Al", "Al", "Al", "Al", "N", "N", "N", "N", "N", "N", "N", "N", "Al", "Al", "Ga", "Ga", "Ga", "Ga", "Ga", "Ga", "N", "Ga", "N", "N", "N", "N", "N", "N", "N", "Ga", "Al", "Al", "Al", "Al", "Al", "Al", "Al", "Al", "N", "N", "N", "N", "N", "N", "N", "N", "Ga", "Ga", "Ga", "Ga", "Ga", "Ga", "Ga", "Ga", "N", "N", "N", "N", "N", "N", "N", "N", "Al", "Al", "Al", "Al", "Al", "Al", "Al", "Al", "N", "N", "N", "N", "N", "N", "N", "N", "Ga", "Ga", "Ga", "Ga", "Ga", "Ga", "Ga", "Ga", "N", "N", "N", "N", "N", "N", "N", "N", "Al", "Al", "Al", "Al", "Al", "Al", "Al", "Al", "N", "N", "N", "N", "N", "N", "N", "N", "Ga", "Ga", "Ga", "Ga", "Ga", "Ga", "Ga", "Ga", "N", "N", "N", "N", "N", "N", "N", "N", "Al", "Al", "Al", "Al", "Al", "Al", "Al", "Al", "N", "N", "N", "N", "N", "N", "N", "N", "Ga", "Ga", "Ga", "Ga", "Ga", "Ga", "Au", "Au", "Au", "Au", "Au", "Au", "Ga", "Ga", "Au", "Au", "Au", "Au", "Au", "Au", "Ga", "Ga", "Ga", "Ga", "Ga", "Ga", "Ga", "Au", "Au", "Au", "Au", "Au", "Au"], "cartesian_positions_angstrom": [[2.659, 3.906, -15.043], [2.67, 8.211, -15.316], [2.578, 0.199, -15.046], [6.131, 6.032, -13.505], [6.763, 1.97, -14.307], [4.856, 10.538, -13.043], [4.415, 8.046, -13.156], [1.396, 8.021, -13.043], [4.934, 3.455, -13.184], [1.267, 4.007, -12.776], [1.041, 10.806, -12.899], [3.251, 1.618, -12.587], [3.432, 5.6, -13.046], [4.7, 8.204, -10.65], [3.124, 0.072, -10.473], [1.55, 8.203, -10.52], [1.584, 2.757, -10.495], [0.027, 10.902, -10.48], [4.668, 2.704, -10.466], [1.586, 6.376, -9.928], [3.094, 9.138, -9.944], [6.256, 3.602, -9.894], [6.298, 9.098, -9.906], [4.74, 0.899, -9.874], [1.558, 0.956, -9.858], [4.755, 6.311, -9.978], [3.141, 3.647, -9.857], [0.063, 5.396, -10.511], [3.139, 5.434, -10.467], [3.138, 9.091, -7.967], [6.28, 9.08, -7.949], [1.566, 0.922, -7.904], [4.726, 0.905, -7.912], [-0.013, 3.626, -7.922], [3.142, 3.638, -7.902], [0.003, 5.454, -7.294], [4.732, 6.362, -7.981], [3.156, 5.467, -7.291], [1.57, 8.18, -7.289], [3.144, 10.898, -7.275], [0.002, 10.889, -7.263], [4.712, 2.722, -7.258], [4.706, 8.171, -7.304], [1.565, 2.738, -7.258], [1.577, 6.369, -7.942], [6.29, 5.455, -5.387], [1.572, 8.176, -5.388], [-0.001, -0.002, -5.372], [1.569, 2.731, -5.366], [3.149, 5.459, -5.386], [4.714, 8.173, -5.396], [3.145, 10.895, -5.378], [4.716, 2.726, -5.367], [4.72, 6.362, -4.815], [-0.004, 9.078, -4.814], [4.717, 0.909, -4.807], [-0.003, 3.64, -4.808], [1.573, 6.36, -4.817], [3.145, 9.081, -4.814], [1.572, 0.912, -4.808], [3.144, 3.642, -4.81], [4.718, 6.356, -2.846], [0.0, 9.08, -2.846], [4.718, 0.908, -2.846], [0.0, 3.632, -2.846], [1.573, 6.356, -2.846], [3.145, 9.08, -2.846], [1.573, 0.908, -2.846], [3.145, 3.632, -2.846], [6.291, 5.448, -2.178], [1.573, 8.172, -2.178], [0.0, 0.0, -2.178], [1.573, 2.724, -2.178], [3.145, 5.448, -2.178], [4.718, 8.172, -2.178], [3.145, 10.896, -2.178], [4.718, 2.724, -2.178], [6.291, 5.448, -0.286], [1.573, 8.172, -0.286], [0.0, 0.0, -0.286], [1.573, 2.724, -0.286], [3.145, 5.448, -0.286], [4.718, 8.172, -0.286], [3.145, 10.896, -0.286], [4.718, 2.724, -0.286], [4.718, 6.356, 0.286], [0.0, 9.08, 0.286], [4.718, 0.908, 0.286], [0.0, 3.632, 0.286], [1.573, 6.356, 0.286], [3.145, 9.08, 0.286], [1.573, 0.908, 0.286], [3.145, 3.632, 0.286], [4.718, 6.356, 2.252], [0.0, 9.08, 2.252], [4.718, 0.908, 2.252], [0.0, 3.632, 2.252], [1.573, 6.356, 2.252], [3.145, 9.08, 2.252], [1.573, 0.908, 2.252], [3.145, 3.632, 2.252], [6.291, 5.448, 2.919], [1.573, 8.172, 2.919], [0.0, 0.0, 2.919], [1.573, 2.724, 2.919], [3.145, 5.448, 2.919], [4.718, 8.172, 2.919], [3.145, 10.896, 2.919], [4.718, 2.724, 2.919], [6.291, 5.446, 4.814], [1.576, 8.172, 4.814], [0.003, 0.003, 4.812], [1.573, 2.723, 4.817], [3.144, 5.445, 4.816], [4.72, 8.175, 4.809], [3.149, 10.898, 4.816], [4.72, 2.723, 4.815], [4.718, 6.358, 5.371], [0.002, 9.087, 5.376], [4.724, 0.911, 5.398], [-0.001, 3.628, 5.398], [1.571, 6.353, 5.38], [3.15, 9.085, 5.379], [1.574, 0.91, 5.394], [3.148, 3.625, 5.396], [4.717, 6.36, 7.327], [0.008, 9.084, 7.333], [4.732, 0.912, 7.364], [1.578, 0.91, 7.357], [3.156, 9.085, 7.342], [3.15, 3.618, 7.364], [1.564, 6.35, 7.346], [6.283, 3.624, 7.366], [1.577, 8.176, 7.966], [6.272, 5.442, 7.997], [4.733, 8.175, 7.988], [3.152, 5.443, 7.977], [3.156, 0.011, 8.007], [0.012, -0.003, 8.037], [1.569, 2.72, 8.04], [4.719, 2.714, 8.067], [1.604, 8.162, 9.861], [6.268, 5.478, 9.894], [4.72, 8.189, 9.886], [3.132, 5.473, 9.861], [3.16, 10.869, 9.897], [1.57, 2.721, 9.936], [0.035, 10.868, 9.933], [4.717, 2.728, 9.98], [1.559, 6.356, 10.34], [3.156, 9.076, 10.387], [0.028, 9.052, 10.49], [4.687, 6.383, 10.47], [-0.005, 3.656, 10.513], [1.602, 0.898, 10.523], [3.138, 3.66, 10.491], [4.743, 0.875, 10.528], [0.262, 3.897, 12.445], [0.262, 8.665, 12.427], [2.872, 3.987, 12.406], [1.76, 0.588, 12.482], [4.476, 6.704, 12.43], [4.733, 0.645, 12.452], [2.843, 9.082, 12.641], [1.453, 6.29, 12.573], [0.131, 1.866, 13.959], [4.718, 4.709, 13.932], [3.367, 2.084, 13.997], [5.182, 9.74, 14.178], [1.285, 5.971, 14.996], [2.291, 9.156, 15.073], [0.146, 8.03, 16.304], [0.423, -0.094, 16.259], [-0.011, 3.919, 16.049], [3.131, 7.139, 16.48], [3.667, 0.192, 16.206], [3.124, 4.279, 16.189], [1.827, 2.037, 16.031], [4.437, 9.106, 17.648], [5.402, 1.904, 17.449], [5.33, 5.928, 17.317], [1.319, 7.437, 18.669], [1.242, 0.257, 18.704], [1.164, 3.973, 18.363], [2.78, 9.35, 19.787], [3.069, 2.155, 18.462], [3.247, 5.475, 18.888], [-0.427, 9.436, 19.887], [0.12, 2.25, 20.012], [-0.214, 5.538, 19.954]]}}], "run_times": ["structure search with the learned potential PET-MAD, 2 runs (190 to 193 atoms): 799 to 1,218 s each on 16 vCPUs (AMD EPYC).", "r²SCAN relaxation in our DFT code, 2 runs (190 to 193 atoms): 346 to 439 s each on 16 vCPUs (AMD EPYC, Intel Xeon).", "r²SCAN single point in our DFT code (193 atoms): 1,000 s on 16 vCPUs (AMD EPYC).", "r²SCAN single point in our DFT code (190 atoms): 269 s on 16 vCPUs (Intel Xeon)."]}